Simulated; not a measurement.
{"formula": "HfRhBi", "space_group": "F-43m", "property": "effective masses", "method": {"name": "r²SCAN without spin–orbit coupling or phonons, as the bare bands' conductivity masses, averaged over each edge's carriers at 300 K", "program": "The DFT code and BoltzTraP2 26.3.1", "known_error": "We have no test on the edges of a gap that may lie between d levels, whose masses depend strongly on the functional."}, "notes": ["The distance to the next band is the least at one k-point, among the states within 0.1 eV of the edge.", "A density-of-states mass gives the effective density of states at 300 K, and can lie under the conductivity mass where a band isn't parabolic.", "Spin–orbit coupling splits a degenerate valence top, and in our tests on nine cubic crystals made the holes' density-of-states mass 1.8 times lighter.", "The remaining notes are on the crystal's structure and ground state.", "The ground state's two gaps alone don't show whether spin–orbit coupling has inverted the bands.", "Without spin–orbit coupling, the gap in r²SCAN of a compound of Pb, Bi or Po can be far wider than the real one, as it is in PbTe and Bi₂Te₃."], "caution": "Some of these results are doubtful; see the notes after them.", "values": {"electron_mass_mₑ": 0.23, "electron_density_of_states_mass_mₑ": 0.19, "effective_density_of_conduction_states_at_300_K_per_cm3": 2.1e+18, "conduction_bottom_at": "Γ", "distance_to_the_next_conduction_band_eV": 1.86, "hole_mass_mₑ": 0.44, "hole_density_of_states_mass_mₑ": 1.4, "effective_density_of_valence_states_at_300_K_per_cm3": 4.1e+19, "valence_top_at": "Γ", "distance_to_the_next_valence_band_eV": 0.0}, "structure": {"cell": {"a": 6.379}, "sites": [["Hf", "4a", 0, 0, 0], ["Rh", "4c", 0.25, 0.25, 0.25], ["Bi", "4b", 0.5, 0.5, 0.5]], "relaxed_in": "r²SCAN", "starting_structure": "a calculated one, made by putting other elements into a structure from the Materials Project or the Crystallography Open Database and relaxing it with the learned potential PET-OMat"}, "ground_state": {"method": "r²SCAN", "program": "dft", "energy_above_hull_meV_per_atom": 0, "magnetic_order": "none"}, "notes_on_the_results": {"notes": ["Three bands meet at the valence top.", "Spin–orbit coupling may invert these bands, which would make these masses false."]}, "run_times": {"this_property": ["r²SCAN single point with band energies, 6 runs (3 atoms, 7×7×7 k-mesh): from 5 s (bands at 35 k-points) to 8 s (bands at 320 k-points) on 4 vCPUs (AMD EPYC), summing to 40 s.", "BoltzTraP2, band interpolation and Boltzmann transport (3 atoms, 4 bands, 354 irreducible k-points): 25 s on 4 vCPUs (AMD EPYC).", "Together these used 4.3 vCPU-minutes."]}}